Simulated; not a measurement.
{"formula": "Rb5SbO4F2", "space_group": "Amm2", "property": "band gap", "method": {"name": "HSE06, without phonons or spin–orbit coupling, but for the values that name the coupling", "program": "dft", "known_error": "In our tests on crystals other than halides to which it gave 4 to 6 eV, HSE06 missed 14 measured band gaps by 0.4 eV on average, nearly always too narrow, and 28 edges of absorption by as much, either way."}, "notes": ["The change that spin–orbit coupling makes to the gap is from HSE06 made self-consistent with it."], "structure": {"cell": {"a": 8.074, "b": 10.349, "c": 6.592}, "sites": [["Rb", "2a", 0, 0, 0], ["Rb", "8f", 0.2597, 0.1835, 0.4898], ["Sb", "2b", 0.5, 0, -0.0038], ["O", "4c", 0.3107, 0, 0.1645], ["O", "4e", 0.5, 0.1467, 0.8254], ["F", "4d", 0, 0.2145, 0.754]], "relaxed_in": "r²SCAN", "starting_structure": "a calculated one from the Alexandria database"}, "values": {"band_gap_eV": 4.62, "gap_type": "direct", "valence_top_at": "Γ", "conduction_bottom_at": "Γ", "least_direct_gap_eV": 4.62, "band_gap_with_spin_orbit_eV": 4.62, "least_direct_gap_with_spin_orbit_eV": 4.62}, "ground_state": {"method": "r²SCAN", "program": "dft", "energy_above_hull_meV_per_atom": 19, "band_gap_eV": 3.53, "band_gap_with_spin_orbit_eV": 3.53, "magnetic_order": "none"}, "run_times": {"this_property": ["HSE06 single point with band energies (12 atoms, 3×3×3 k-mesh, bands at 5 k-points): 9 s on 16 vCPUs (AMD EPYC).", "HSE06 single point (12 atoms, 18 k-points): 6 s on 16 vCPUs (AMD EPYC).", "HSE06+SOC single point (12 atoms, 18 k-points): 31 s on 16 vCPUs (AMD EPYC).", "Together these used 12 vCPU-minutes."]}}